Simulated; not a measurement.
{"formula": "C8H14F2O5", "space_group": "P-1", "property": "electric field gradients and quadrupole couplings", "method": {"name": "r²SCAN+rVV10", "program": "dft", "known_error": "In our tests on 74 crystals, 83 quadrupole couplings of various elements lay typically 10% from the measured ones, and within 25% four times in five, though small ones can be far off."}, "notes": ["The gradients are for atoms at rest. Vzz is the tensor's principal value of largest size. A coupling is the size of eQVzz/h, for the isotope's tabulated quadrupole moment Q (Stone, IAEA, INDC(NDS)-0833, 2021). A site's number counts its element's sites in the structure's order.", "Our tests had no ²H. Where water or a CH₃, NH₃ or NH₄ group turns, a measured coupling is an average, and can be far smaller.", "The remaining notes are on the crystal's structure and ground state.", "In a crystal of molecules, the gap in r²SCAN+rVV10 was typically 35 to 45% narrower than by G₀W₀ in our tests."], "caution": "Some of these results are doubtful; see the notes after them.", "structure": {"cell": {"a": 6.67, "b": 8.357, "c": 9.259, "alpha": 82.47, "beta": 71.98, "gamma": 78.32}, "sites": [["C", "2i", 0.0125, 0.3342, 0.2963], ["C", "2i", 0.0514, 0.7277, 0.5387], ["C", "2i", 0.2633, 0.1723, 0.8744], ["C", "2i", 0.3381, 0.3188, 0.9098], ["C", "2i", 0.3579, 0.9285, 0.7195], ["C", "2i", 0.3613, 0.7167, 0.3282], ["C", "2i", 0.4435, 0.0589, 0.7707], ["C", "2i", 0.456, 0.4057, 0.7615], ["H", "2i", 0.0255, 0.4637, 0.284], ["H", "2i", 0.0596, 0.2936, 0.5198], ["H", "2i", 0.0551, 0.8594, 0.5273], ["H", "2i", 0.1039, 0.6826, 0.7589], ["H", "2i", 0.1676, 0.2659, 0.238], ["H", "2i", 0.1964, 0.4032, 0.9703], ["H", "2i", 0.249, 0.7717, 0.2627], ["H", "2i", 0.2512, 0.9863, 0.6513], ["H", "2i", 0.2657, 0.8643, 0.8212], ["H", "2i", 0.3496, 0.4521, 0.6904], ["H", "2i", 0.4434, 0.9984, 0.1657], ["H", "2i", 0.4573, 0.3752, 0.2796], ["H", "2i", 0.4877, 0.1801, 0.4689], ["H", "2i", 0.4915, 0.3487, 0.0497], ["O", "2i", 0.2623, 0.6417, 0.4658], ["O", "2i", 0.4536, 0.846, 0.3607], ["O", "2i", 0.4752, 0.2575, 1.0004], ["O", "2i", 0.4675, 0.4658, 0.199], ["O", "2i", 0.4709, 0.184, 0.367], ["F", "2i", 0.1038, 0.2305, 0.8057], ["F", "2i", 0.1725, 0.086, 0.0059]], "relaxed_in": "r²SCAN+rVV10", "starting_structure": "a measured one from the Crystallography Open Database"}, "values": {"sites": {"C1": {"Vzz_1e21_V_per_m2": 0.76, "asymmetry": 0.5}, "C2": {"Vzz_1e21_V_per_m2": 4.36, "asymmetry": 0.07}, "C3": {"Vzz_1e21_V_per_m2": -5.38, "asymmetry": 0.7}, "C4": {"Vzz_1e21_V_per_m2": 2.84, "asymmetry": 0.2}, "C5": {"Vzz_1e21_V_per_m2": 3.69, "asymmetry": 0.36}, "C6": {"Vzz_1e21_V_per_m2": -3.9, "asymmetry": 0.86}, "C7": {"Vzz_1e21_V_per_m2": 3.94, "asymmetry": 0.35}, "C8": {"Vzz_1e21_V_per_m2": 3.41, "asymmetry": 0.24}, "H1": {"Vzz_1e21_V_per_m2": 2.79, "asymmetry": 0.03, "isotope": "2H", "quadrupole_coupling_size_MHz": 0.193, "highest_NQR_line_MHz": 0.146}, "H2": {"Vzz_1e21_V_per_m2": 2.66, "asymmetry": 0.06, "isotope": "2H", "quadrupole_coupling_size_MHz": 0.184, "highest_NQR_line_MHz": 0.141}, "H3": {"Vzz_1e21_V_per_m2": 2.67, "asymmetry": 0.07, "isotope": "2H", "quadrupole_coupling_size_MHz": 0.184, "highest_NQR_line_MHz": 0.141}, "H4": {"Vzz_1e21_V_per_m2": 2.82, "asymmetry": 0.03, "isotope": "2H", "quadrupole_coupling_size_MHz": 0.195, "highest_NQR_line_MHz": 0.148}, "H5": {"Vzz_1e21_V_per_m2": 2.79, "asymmetry": 0.02, "isotope": "2H", "quadrupole_coupling_size_MHz": 0.193, "highest_NQR_line_MHz": 0.146}, "H6": {"Vzz_1e21_V_per_m2": 2.58, "asymmetry": 0.05, "isotope": "2H", "quadrupole_coupling_size_MHz": 0.178, "highest_NQR_line_MHz": 0.136}, "H7": {"Vzz_1e21_V_per_m2": 2.48, "asymmetry": 0.05, "isotope": "2H", "quadrupole_coupling_size_MHz": 0.171, "highest_NQR_line_MHz": 0.131}, "H8": {"Vzz_1e21_V_per_m2": 2.66, "asymmetry": 0.07, "isotope": "2H", "quadrupole_coupling_size_MHz": 0.184, "highest_NQR_line_MHz": 0.141}, "H9": {"Vzz_1e21_V_per_m2": 2.64, "asymmetry": 0.08, "isotope": "2H", "quadrupole_coupling_size_MHz": 0.182, "highest_NQR_line_MHz": 0.14}, "H10": {"Vzz_1e21_V_per_m2": 2.57, "asymmetry": 0.06, "isotope": "2H", "quadrupole_coupling_size_MHz": 0.177, "highest_NQR_line_MHz": 0.136}, "H11": {"Vzz_1e21_V_per_m2": 2.54, "asymmetry": 0.05, "isotope": "2H", "quadrupole_coupling_size_MHz": 0.175, "highest_NQR_line_MHz": 0.134}, "H12": {"Vzz_1e21_V_per_m2": 3.06, "asymmetry": 0.18, "isotope": "2H", "quadrupole_coupling_size_MHz": 0.212, "highest_NQR_line_MHz": 0.168}, "H13": {"Vzz_1e21_V_per_m2": 3.34, "asymmetry": 0.16, "isotope": "2H", "quadrupole_coupling_size_MHz": 0.231, "highest_NQR_line_MHz": 0.182}, "H14": {"Vzz_1e21_V_per_m2": 3.43, "asymmetry": 0.16, "isotope": "2H", "quadrupole_coupling_size_MHz": 0.237, "highest_NQR_line_MHz": 0.188}, "O1": {"Vzz_1e21_V_per_m2": 17.4, "asymmetry": 0.99, "isotope": "17O", "quadrupole_coupling_size_MHz": 10.8, "highest_NQR_line_MHz": 2.86}, "O2": {"Vzz_1e21_V_per_m2": -18.5, "asymmetry": 0.81, "Vzz_axis": "at 90° to its shortest bond (to C)", "isotope": "17O", "quadrupole_coupling_size_MHz": 11.5, "highest_NQR_line_MHz": 3.13}, "O3": {"Vzz_1e21_V_per_m2": -16.9, "asymmetry": 0.97, "isotope": "17O", "quadrupole_coupling_size_MHz": 10.4, "highest_NQR_line_MHz": 2.78}, "O4": {"Vzz_1e21_V_per_m2": -15.9, "asymmetry": 0.99, "isotope": "17O", "quadrupole_coupling_size_MHz": 9.82, "highest_NQR_line_MHz": 2.6}, "O5": {"Vzz_1e21_V_per_m2": 15.9, "asymmetry": 0.96, "Vzz_axis": "at 50° to the line to its nearest atom, an H", "isotope": "17O", "quadrupole_coupling_size_MHz": 9.83, "highest_NQR_line_MHz": 2.62}, "F1": {"Vzz_1e21_V_per_m2": 27.1, "asymmetry": 0.09}, "F2": {"Vzz_1e21_V_per_m2": 27.7, "asymmetry": 0.09}}}, "ground_state": {"method": "r²SCAN+rVV10", "program": "dft", "energy_above_hull_meV_per_atom": 234, "magnetic_order": "none"}, "notes_on_the_results": {"notes": ["By Löwdin's projections, O1's p orbital along the axis of Vzz holds 1.25 electrons, and the two across it 1.74 each on average; O2's p orbital along the axis of Vzz holds 1.90 electrons, and the two across it 1.43 each on average; O3's p orbital along the axis of Vzz holds 1.92 electrons, and the two across it 1.50 each on average. These counts move charge from anions to cations, so they compare only between sites with like neighbours, and to about 0.03 electron. In our tests such counts followed large changes of a gradient, but not always those of about 10%.", "Where the asymmetry is near 1, Vzz's sign and axis say little.", "The remaining notes are on the crystal's structure and ground state.", "Its volume ends 5% smaller than in the measured structure from which it began. The calculation leaves out thermal and zero-point expansion."]}, "run_times": {"this_property": ["r²SCAN+rVV10 single point with electric field gradients (58 atoms, 96 k-points): 63 s on 16 vCPUs (Intel Xeon).", "r²SCAN+rVV10 single point (58 atoms, 96 k-points): 31 s on 16 vCPUs (AMD EPYC).", "Together these used 25 vCPU-minutes."]}}